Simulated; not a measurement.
{"molecule": "Pt(CO)2(py)", "what": "The cross section and rate for the ionisation of dicarbonyl(pyridine)platinum by electrons, with its polarisability, in the gas", "formula": "C7H5NO2Pt", "ligands": {"CO": "carbonyl", "py": "pyridine"}, "about": "Each species is calculated as one molecule in vacuum, in its lowest form found. Molecules are chosen to fill series, and some have never been made.", "series": ["The ions of Pt(CO)2L (L neutral), in the gas"], "method": {"structure": "The lowest form found of the neutral, a singlet, from starts that the learned potential OrbMol-v2 proposed. It was relaxed in ωB97X-D3(BJ), in PySCF.", "cross_section": "The binary-encounter-Bethe (BEB) model of Kim and Rudd (Phys. Rev. A 50, 3954), a formula with no fitted constant, on the binding and kinetic energies of Hartree–Fock orbitals from PySCF 2.15.1. Those are in def2-TZVP. The level with the largest share (99%) of the orbital that ωB97X-D3(BJ)'s ion lacks is moved to ωB97M-V's vertical ionisation energy, as is any that lies above that, and the others keep Hartree–Fock's energies, which are often too deep. The rates depend strongly on those levels, so they're rougher than the peak. It's the total over all the ions that a collision gives, but leaves out excitation followed by autoionisation. Orbitals of like energies are listed together. Atoms beyond Ne have that basis uncontracted, and SBKJC core potentials, after Huo and Kim (Chem. Phys. Lett. 319, 576). Ionisation from those cores is left out.", "on_G₀W₀'s_levels": "The same sum, on ωB97X-D3(BJ)'s orbitals in that basis, with their binding energies from PySCF's G₀W₀ (density-fitted, by analytic continuation), and with no level moved. Each estimates a band of the photoelectron spectrum, without spin–orbit coupling, though beyond about 20 eV a real band often breaks up into satellites. Levels that DFT puts deeper than 40 eV only keep DFT's energies, and are marked so. A level's make-up is Löwdin's, in the free atoms' orbitals.", "dipole_and_polarisability": "ωB97M-V without its VV10 term, in PySCF, with all electrons in x2c-TZVPPall and diffuse functions. The polarisability is the electronic part alone, from the dipole in small static fields."}, "checks_against_measurements": ["On 1 measured peak cross section of a transition metal's compound, BEB on Hartree–Fock's levels is off by 0.30 Å² (2.0%), but that is too few to judge. BEB on G₀W₀'s levels is off by 9.7%.", "The rates, and the cross sections away from the peak, aren't checked.", "On 23 measured first photoelectron bands of transition metals' compounds (mostly closed shells), G₀W₀ is off by a mean of 0.25 eV (2.6%) and at most 0.7 eV, which passes the limit of 5% that was set beforehand. Their deeper levels aren't checked.", "On 16 measured polarisabilities (of hydrides, halides, three metallocenes and OsO4), ωB97M-V is off by a mean of 0.31 Å³ (3.6%), which passes the limit of 6% that was set beforehand, as do its trends. It had no case like this one, so this counts as unchecked."], "doubts": ["Some of these results are doubtful; see the notes after them."], "vertical_ionisation_energy_eV": {"ωB97M-V": 7.85, "PBE0-D3(BJ)": 7.91, "r²SCAN-D4": 7.93, "B2GP-PLYP-D3(BJ)": 8.12}, "Hartree–Fock_orbitals_[binding_eV,kinetic_eV,electrons]": [[8.8, 53.4, 4, "moved to the ionisation energy"], [9.9, 55.6, 2], [10.3, 29.2, 2], [10.7, 62.0, 2], [11.0, 59.9, 2], [11.6, 32.3, 2], [13.7, 46.3, 2], [15.0, 38.4, 2], [15.9, 29.3, 2], [16.5, 51.3, 8], [16.9, 41.9, 2], [17.1, 33.0, 2], [17.4, 53.1, 2], [18.4, 49.4, 2], [18.5, 39.0, 2], [18.9, 42.4, 2], [20.5, 28.0, 2], [21.1, 68.6, 2], [21.6, 61.4, 2], [24.2, 42.2, 4], [29.0, 43.9, 2], [30.4, 44.4, 2], [35.4, 49.4, 2], [40.1, 77.3, 4], [69.8, 63.6, 6], [119.8, 48.9, 2], [307.8, 436.0, 14], [425.1, 601.9, 2], [561.1, 794.4, 4]], "BEB_cross_section_Å²": {"8 eV": 0.0476, "10 eV": 0.733, "12 eV": 1.99, "15 eV": 4.21, "20 eV": 8.35, "30 eV": 15.4, "50 eV": 21.7, "70 eV": 23.4, "100 eV": 23.3, "200 eV": 19.1, "500 eV": 11.6, "1000 eV": 7.1}, "its_peak": {"eV": 81, "Å²": 23.6}, "BEB_rate_coefficient_for_Maxwellian_electrons_m³_per_s": {"kT = 2 eV": {"value": 1e-15, "with_the_methods'_highest_and_lowest_ionisation_energies": [9.2e-16, 1e-15]}, "kT = 3 eV": {"value": 6.4e-15, "with_the_methods'_highest_and_lowest_ionisation_energies": [5.9e-15, 6.4e-15]}, "kT = 5 eV": {"value": 3.4e-14, "with_the_methods'_highest_and_lowest_ionisation_energies": [3.3e-14, 3.4e-14]}, "kT = 10 eV": {"value": 1.6e-13, "with_the_methods'_highest_and_lowest_ionisation_energies": [1.6e-13, 1.6e-13]}}, "on_G₀W₀'s_levels": {"G₀W₀_levels_[binding_eV,kinetic_eV,electrons,make-up]": [[8.0, 55.1, 4, "50% Pt 5d"], [8.5, 53.9, 2, "79% Pt 5d"], [8.9, 61.8, 2, "94% Pt 5d"], [9.5, 60.1, 2, "81% Pt 5d"], [10.4, 31.6, 2, "95% C 2p"], [11.4, 34.1, 2, "68% C 2p, 27% N 2p"], [12.2, 47.2, 2, "33% C 2p, 30% N 2p"], [13.8, 39.2, 2, "61% C 2p, 29% H 1s"], [14.6, 35.4, 2, "56% C 2p, 25% N 2p"], [14.6, 54.8, 2, "53% O 2p, 27% C 2p"], [15.0, 51.4, 6, "59% O 2p, 33% C 2p"], [15.1, 42.1, 2, "42% C 2p"], [15.1, 49.6, 2, "31% C 2p, 30% O 2p"], [15.6, 34.3, 2, "70% C 2p, 24% H 1s"], [16.0, 58.8, 2, "46% O 2p"], [16.9, 35.7, 2, "41% C 2p, 38% H 1s"], [17.0, 42.7, 2, "74% C 2p"], [18.1, 67.9, 2, "46% O 2p, 24% C 2s"], [18.5, 35.2, 2, "45% C 2p, 20% H 1s"], [18.5, 50.2, 2, "26% C 2s, 22% C 2p"], [21.3, 43.0, 4, "42% C 2p, 29% C 2s"], [25.0, 44.9, 2, "59% C 2s"], [26.0, 45.5, 2, "55% C 2s, 26% C 2p"], [29.9, 50.1, 2, "38% N 2s, 34% C 2s"], [33.8, 78.4, 4, "58% O 2s"], [62.5, 64.3, 6, "99% Pt 5p", "DFT's"], [108.3, 50.2, 2, "97% Pt 5s", "DFT's"], [281.5, 435.4, 14, "99% C 1s", "DFT's"], [393.9, 601.4, 2, "100% N 1s", "DFT's"], [524.4, 793.7, 4, "100% O 1s", "DFT's"]], "BEB_cross_section_Å²": {"8 eV": 0.00889, "10 eV": 1.01, "12 eV": 2.57, "15 eV": 5.17, "20 eV": 10.6, "30 eV": 18.7, "50 eV": 25.5, "70 eV": 27.1, "100 eV": 26.7, "200 eV": 21.7, "500 eV": 13.0, "1000 eV": 7.95}, "its_peak": {"eV": 78, "Å²": 27.2}, "BEB_rate_coefficient_for_Maxwellian_electrons_m³_per_s": {"kT = 2 eV": 1.3e-15, "kT = 3 eV": 8e-15, "kT = 5 eV": 4.3e-14, "kT = 10 eV": 2e-13}, "agreement": "Its first level, at 7.94 eV, is 1% below ωB97M-V's vertical ionisation energy without its spin–orbit shift. Its peak is 15% above that on Hartree–Fock's levels, and its rate at kT = 3 eV is 26% above theirs."}, "in_ωB97M-V": {"dipole_moment_D": 7.13, "mean_polarisability_Å³": 20.1}, "atoms_in_ωB97X-D3(BJ)_Å": "Pt 0.000 0.000 0.000; C 1.330 0.770 -1.107; O 2.215 1.259 -1.648; C 0.050 -0.215 1.880; O 0.218 -0.278 3.013; C -2.808 0.116 -1.439; C -3.968 -0.294 -2.089; C -4.146 -1.652 -2.349; C -3.154 -2.545 -1.945; C -2.027 -2.046 -1.298; N -1.858 -0.743 -1.052; H -2.621 1.170 -1.217; H -4.715 0.445 -2.387; H -5.045 -2.010 -2.858; H -3.247 -3.619 -2.125; H -1.224 -2.706 -0.960", "notes_on_the_results": {"doubts": ["In r²SCAN-D4, Pt(CO)2(py)⁺ at the neutral's structure slid away from the electronic state that it started in."]}, "run_times": ["ωB97X-D3(BJ) relaxations of a neutral species, with its vibrations, and its single points in four functionals and with spin–orbit coupling, and its ions at that structure, its Hartree–Fock orbitals and its dipole in small fields, in PySCF (16 atoms): 1,600 s on 16 vCPUs (Intel Xeon).", "ωB97X-D3(BJ) single points of a neutral and its cation, with the neutral's Hartree–Fock orbitals and G0W0 levels, in PySCF (16 atoms): 174 s on 16 vCPUs (AMD EPYC)."]}